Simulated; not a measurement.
{"material": "amorphous BTmO₃ on GaN", "family": "amorphous insulators on GaN and silicon carbide", "design": {"channel": "GaN", "host": "B", "guest": "Tm", "share": 0.5, "nitrogen": 0}, "what": "one periodic stack of amorphous BTmO₃ and GaN(0001), with two interfaces", "formula": "Ga120Tm24B24H18N120O81", "method": "Quenched from the melt with the learned potential PET-MAD, and partly relaxed in r²SCAN (our DFT code) with the channel's inner planes held. The barriers use this stack's line-up, HSE06 edges for the channel, and dielectric-dependent PBE0 edges for the vibrating glass. The channel is two mirrored halves, whose backs are capped with hydrogen and face each other across a gap.", "check_against_measurements": {"summary": "Barriers for holes were compared with 18 photoemission values from three groups, mostly of simple oxides on GaN. A change of insulator within one group's values was 0.63 eV off, against 1.03 eV for predicting no change, but among the metal oxides alone it was hardly better than predicting no change. Barriers for electrons failed the same check (1.6 eV off, no better than no change), and oxynitrides, the interface's own dipole and the other properties are unchecked.", "properties": {"barrier for holes": {"bar": "missed, with an error in a change of 0.63 eV, where 0.5 was allowed and predicting no change gives 1.03", "least_change_taken_as_resolved": "0.65 eV"}}, "failed": {"barrier for electrons": "an error in a change of 1.63 eV, against a bar of 0.50 and 1.60 for predicting no change"}}, "known_limit": "Against 12 measured cases on GaN and SiC, ten of this method's conduction edges were within about 0.8 eV, as often high as low. MgO's was about 3 eV too low, and that of an oxide of Al and Ti 1.5 eV too high. So a change in the barrier for electrons between insulators was no better than predicting none. Where our DFT code holds a lanthanide's 4f shell in the core, it uses pslibrary's PAW files with an added f projector. That projector was set by agreement with VASP, so a repeat in VASP isn't wholly independent.", "caveats": ["The learned potential treated Tm as Lu. DFT has Tm with its 4f shell in the core, so the edges leave out any 4f levels.", "By our own rule, a cell is partly crystallised if its cations' strongest Bragg peak is over half a perfect crystal's. Glassy ones have 0.15 to 0.4 of it, and some lie between.", "The hybrid's gaps of these glasses can miss those of real films by about 2 eV either way. Silica's is 9.9 eV against a measured 8.9 (Afanas'ev and Stesmans, 2000), and MgO's barriers on GaN are 2.3 eV for holes and 0.1 for electrons, against a measured 1.2 and 2.8 (Supardan and colleagues, 2019)."], "quench_ps": 13.8, "partly_crystallised": false, "strongest_bragg_peak_of_the_cations": 0.132, "barriers_ev": {"electrons": 3.362, "holes": 0.936}, "r2scan_gap_at_one_k_point_ev": 1.847, "largest_force_left_ev_angstrom": 0.079, "structure_from_learned_potential": {"lattice_angstrom": [[9.567, 5.524, 0.0], [-9.567, 5.524, 0.0], [0.0, 0.0, 46.296]], "sites_fractional": [["Ga", 0.9979, 0.5046, 0.6073], ["Ga", 0.1681, 0.836, 0.6036], ["Ga", 0.0004, 0.005, 0.6052], ["Ga", 0.1715, 0.3424, 0.6074], ["Ga", 0.332, 0.6671, 0.6027], ["Ga", 0.3325, 0.1718, 0.6069], ["Ga", 0.4954, 0.5011, 0.6067], ["Ga", 0.6681, 0.832, 0.6076], ["Ga", 0.5036, 0.0058, 0.6041], ["Ga", 0.6662, 0.3305, 0.6057], ["Ga", 0.8301, 0.6714, 0.6048], ["Ga", 0.839, 0.1684, 0.6052], ["N", 0.1643, 0.6664, 0.5913], ["N", 0.3369, 0.0066, 0.5919], ["N", 0.1672, 0.1729, 0.5927], ["N", 0.3335, 0.5012, 0.5903], ["N", 0.5036, 0.8377, 0.5931], ["N", 0.502, 0.3364, 0.5933], ["N", 0.6615, 0.666, 0.5922], ["N", 0.8298, 0.9978, 0.5919], ["N", 0.6725, 0.1687, 0.5915], ["N", 0.8292, 0.5021, 0.5927], ["N", 0.9996, 0.8376, 0.5918], ["N", 0.003, 0.3393, 0.5932], ["Ga", 0.1657, 0.6658, 0.5494], ["Ga", 0.3339, 0.0015, 0.5497], ["Ga", 0.1671, 0.1681, 0.5503], ["Ga", 0.3332, 0.4991, 0.5492], ["Ga", 0.5015, 0.8341, 0.55], ["Ga", 0.5003, 0.334, 0.5505], ["Ga", 0.6653, 0.6663, 0.55], ["Ga", 0.8324, 0.9992, 0.5499], ["Ga", 0.6679, 0.1672, 0.5494], ["Ga", 0.8329, 0.5001, 0.5502], ["Ga", 0.9997, 0.8341, 0.5496], ["Ga", 0.0013, 0.3347, 0.5505], ["N", 0.0, 0.5, 0.5361], ["N", 0.1667, 0.8333, 0.5361], ["N", 0.0, 0.0, 0.5361], ["N", 0.1667, 0.3333, 0.5361], ["N", 0.3333, 0.6667, 0.5361], ["N", 0.3333, 0.1667, 0.5361], ["N", 0.5, 0.5, 0.5361], ["N", 0.6667, 0.8333, 0.5361], ["N", 0.5, 0.0, 0.5361], ["N", 0.6667, 0.3333, 0.5361], ["N", 0.8333, 0.6667, 0.5361], ["N", 0.8333, 0.1667, 0.5361], ["Ga", 0.0, 0.5, 0.4939], ["Ga", 0.1667, 0.8333, 0.4939], ["Ga", 0.0, 0.0, 0.4939], ["Ga", 0.1667, 0.3333, 0.4939], ["Ga", 0.3333, 0.6667, 0.4939], ["Ga", 0.3333, 0.1667, 0.4939], ["Ga", 0.5, 0.5, 0.4939], ["Ga", 0.6667, 0.8333, 0.4939], ["Ga", 0.5, 0.0, 0.4939], ["Ga", 0.6667, 0.3333, 0.4939], ["Ga", 0.8333, 0.6667, 0.4939], ["Ga", 0.8333, 0.1667, 0.4939], ["N", 0.1667, 0.6667, 0.48], ["N", 0.3333, 1.0, 0.48], ["N", 0.1667, 0.1667, 0.48], ["N", 0.3333, 0.5, 0.48], ["N", 0.5, 0.8333, 0.48], ["N", 0.5, 0.3333, 0.48], ["N", 0.6667, 0.6667, 0.48], ["N", 0.8333, 1.0, 0.48], ["N", 0.6667, 0.1667, 0.48], ["N", 0.8333, 0.5, 0.48], ["N", 0.0, 0.8333, 0.48], ["N", 1.0, 0.3333, 0.48], ["Ga", 0.1667, 0.6667, 0.4378], ["Ga", 0.3333, 1.0, 0.4378], ["Ga", 0.1667, 0.1667, 0.4378], ["Ga", 0.3333, 0.5, 0.4378], ["Ga", 0.5, 0.8333, 0.4378], ["Ga", 0.5, 0.3333, 0.4378], ["Ga", 0.6667, 0.6667, 0.4378], ["Ga", 0.8333, 1.0, 0.4378], ["Ga", 0.6667, 0.1667, 0.4378], ["Ga", 0.8333, 0.5, 0.4378], ["Ga", 0.0, 0.8333, 0.4378], ["Ga", 1.0, 0.3333, 0.4378], ["N", 0.0, 0.5, 0.4239], ["N", 0.1667, 0.8333, 0.4239], ["N", 0.0, 0.0, 0.4239], ["N", 0.1667, 0.3333, 0.4239], ["N", 0.3333, 0.6667, 0.4239], ["N", 0.3333, 0.1667, 0.4239], ["N", 0.5, 0.5, 0.4239], ["N", 0.6667, 0.8333, 0.4239], ["N", 0.5, 0.0, 0.4239], ["N", 0.6667, 0.3333, 0.4239], ["N", 0.8333, 0.6667, 0.4239], ["N", 0.8333, 0.1667, 0.4239], ["Ga", 0.0, 0.5, 0.3817], ["Ga", 0.1667, 0.8333, 0.3817], ["Ga", 0.0, 0.0, 0.3817], ["Ga", 0.1667, 0.3333, 0.3817], ["Ga", 0.3333, 0.6667, 0.3817], ["Ga", 0.3333, 0.1667, 0.3817], ["Ga", 0.5, 0.5, 0.3817], ["Ga", 0.6667, 0.8333, 0.3817], ["Ga", 0.5, 0.0, 0.3817], ["Ga", 0.6667, 0.3333, 0.3817], ["Ga", 0.8333, 0.6667, 0.3817], ["Ga", 0.8333, 0.1667, 0.3817], ["N", 0.1667, 0.6667, 0.3678], ["N", 0.3333, 1.0, 0.3678], ["N", 0.1667, 0.1667, 0.3678], ["N", 0.3333, 0.5, 0.3678], ["N", 0.5, 0.8333, 0.3678], ["N", 0.5, 0.3333, 0.3678], ["N", 0.6667, 0.6667, 0.3678], ["N", 0.8333, 1.0, 0.3678], ["N", 0.6667, 0.1667, 0.3678], ["N", 0.8333, 0.5, 0.3678], ["N", 0.0, 0.8333, 0.3678], ["N", 1.0, 0.3333, 0.3678], ["H", 0.3333, 1.0, 0.3458], ["H", 0.1667, 0.1667, 0.3458], ["H", 0.3333, 0.5, 0.3458], ["H", 0.5, 0.8333, 0.3458], ["H", 0.6667, 0.6667, 0.3458], ["H", 0.6667, 0.1667, 0.3458], ["H", 0.8333, 0.5, 0.3458], ["H", 0.0, 0.8333, 0.3458], ["H", 1.0, 0.3333, 0.3458], ["Ga", 0.0038, 0.5, 0.9987], ["Ga", 0.1654, 0.8381, 0.003], ["Ga", 0.9898, 0.004, 0.0008], ["Ga", 0.1626, 0.3328, 0.0072], ["Ga", 0.3281, 0.6689, 0.0019], ["Ga", 0.335, 0.1694, 0.0012], ["Ga", 0.497, 0.4975, 0.0016], ["Ga", 0.6579, 0.825, 0.9977], ["Ga", 0.4914, 0.9965, 0.0003], ["Ga", 0.6637, 0.3355, 0.9996], ["Ga", 0.8339, 0.6677, 0.0002], ["Ga", 0.8255, 0.1597, 0.0001], ["N", 0.1621, 0.6688, 0.0148], ["N", 0.3319, 0.0035, 0.0154], ["N", 0.1641, 0.1659, 0.0138], ["N", 0.3302, 0.5008, 0.0141], ["N", 0.4972, 0.8326, 0.0139], ["N", 0.4991, 0.3346, 0.0163], ["N", 0.6636, 0.6637, 0.014], ["N", 0.8205, 0.9915, 0.0145], ["N", 0.6606, 0.1654, 0.0123], ["N", 0.8362, 0.4991, 0.0125], ["N", 0.9986, 0.8398, 0.014], ["N", 0.994, 0.3294, 0.0145], ["Ga", 0.1656, 0.6665, 0.0566], ["Ga", 0.334, 0.0008, 0.0569], ["Ga", 0.1667, 0.1648, 0.0569], ["Ga", 0.3349, 0.5014, 0.0571], ["Ga", 0.501, 0.8339, 0.056], ["Ga", 0.5006, 0.3336, 0.0571], ["Ga", 0.6668, 0.6671, 0.0559], ["Ga", 0.8309, 0.9981, 0.0561], ["Ga", 0.6655, 0.1667, 0.0554], ["Ga", 0.8337, 0.4999, 0.0553], ["Ga", 0.9994, 0.834, 0.0562], ["Ga", 0.9975, 0.333, 0.0569], ["N", 0.0, 0.5, 0.0699], ["N", 0.1667, 0.8333, 0.0699], ["N", 0.0, 0.0, 0.0699], ["N", 0.1667, 0.3333, 0.0699], ["N", 0.3333, 0.6667, 0.0699], ["N", 0.3333, 0.1667, 0.0699], ["N", 0.5, 0.5, 0.0699], ["N", 0.6667, 0.8333, 0.0699], ["N", 0.5, 0.0, 0.0699], ["N", 0.6667, 0.3333, 0.0699], ["N", 0.8333, 0.6667, 0.0699], ["N", 0.8333, 0.1667, 0.0699], ["Ga", 0.0, 0.5, 0.1122], ["Ga", 0.1667, 0.8333, 0.1122], ["Ga", 0.0, 0.0, 0.1122], ["Ga", 0.1667, 0.3333, 0.1122], ["Ga", 0.3333, 0.6667, 0.1122], ["Ga", 0.3333, 0.1667, 0.1122], ["Ga", 0.5, 0.5, 0.1122], ["Ga", 0.6667, 0.8333, 0.1122], ["Ga", 0.5, 0.0, 0.1122], ["Ga", 0.6667, 0.3333, 0.1122], ["Ga", 0.8333, 0.6667, 0.1122], ["Ga", 0.8333, 0.1667, 0.1122], ["N", 0.1667, 0.6667, 0.126], ["N", 0.3333, 1.0, 0.126], ["N", 0.1667, 0.1667, 0.126], ["N", 0.3333, 0.5, 0.126], ["N", 0.5, 0.8333, 0.126], ["N", 0.5, 0.3333, 0.126], ["N", 0.6667, 0.6667, 0.126], ["N", 0.8333, 1.0, 0.126], ["N", 0.6667, 0.1667, 0.126], ["N", 0.8333, 0.5, 0.126], ["N", 0.0, 0.8333, 0.126], ["N", 1.0, 0.3333, 0.126], ["Ga", 0.1667, 0.6667, 0.1683], ["Ga", 0.3333, 1.0, 0.1683], ["Ga", 0.1667, 0.1667, 0.1683], ["Ga", 0.3333, 0.5, 0.1683], ["Ga", 0.5, 0.8333, 0.1683], ["Ga", 0.5, 0.3333, 0.1683], ["Ga", 0.6667, 0.6667, 0.1683], ["Ga", 0.8333, 1.0, 0.1683], ["Ga", 0.6667, 0.1667, 0.1683], ["Ga", 0.8333, 0.5, 0.1683], ["Ga", 0.0, 0.8333, 0.1683], ["Ga", 1.0, 0.3333, 0.1683], ["N", 0.0, 0.5, 0.1821], ["N", 0.1667, 0.8333, 0.1821], ["N", 0.0, 0.0, 0.1821], ["N", 0.1667, 0.3333, 0.1821], ["N", 0.3333, 0.6667, 0.1821], ["N", 0.3333, 0.1667, 0.1821], ["N", 0.5, 0.5, 0.1821], ["N", 0.6667, 0.8333, 0.1821], ["N", 0.5, 0.0, 0.1821], ["N", 0.6667, 0.3333, 0.1821], ["N", 0.8333, 0.6667, 0.1821], ["N", 0.8333, 0.1667, 0.1821], ["Ga", 0.0, 0.5, 0.2244], ["Ga", 0.1667, 0.8333, 0.2244], ["Ga", 0.0, 0.0, 0.2244], ["Ga", 0.1667, 0.3333, 0.2244], ["Ga", 0.3333, 0.6667, 0.2244], ["Ga", 0.3333, 0.1667, 0.2244], ["Ga", 0.5, 0.5, 0.2244], ["Ga", 0.6667, 0.8333, 0.2244], ["Ga", 0.5, 0.0, 0.2244], ["Ga", 0.6667, 0.3333, 0.2244], ["Ga", 0.8333, 0.6667, 0.2244], ["Ga", 0.8333, 0.1667, 0.2244], ["N", 0.1667, 0.6667, 0.2382], ["N", 0.3333, 1.0, 0.2382], ["N", 0.1667, 0.1667, 0.2382], ["N", 0.3333, 0.5, 0.2382], ["N", 0.5, 0.8333, 0.2382], ["N", 0.5, 0.3333, 0.2382], ["N", 0.6667, 0.6667, 0.2382], ["N", 0.8333, 1.0, 0.2382], ["N", 0.6667, 0.1667, 0.2382], ["N", 0.8333, 0.5, 0.2382], ["N", 0.0, 0.8333, 0.2382], ["N", 1.0, 0.3333, 0.2382], ["H", 0.3333, 1.0, 0.2603], ["H", 0.1667, 0.1667, 0.2603], ["H", 0.3333, 0.5, 0.2603], ["H", 0.5, 0.8333, 0.2603], ["H", 0.6667, 0.6667, 0.2603], ["H", 0.6667, 0.1667, 0.2603], ["H", 0.8333, 0.5, 0.2603], ["H", 0.0, 0.8333, 0.2603], ["H", 1.0, 0.3333, 0.2603], ["O", 0.7488, 0.4037, 0.771], ["O", 0.2755, 0.8261, 0.7772], ["O", 0.852, 0.5386, 0.7019], ["O", 0.9672, 0.5051, 0.8772], ["B", 0.0564, 0.538, 0.8555], ["O", 0.6563, 0.1566, 0.6868], ["O", 0.5127, 0.1953, 0.8247], ["O", 0.6924, 0.6961, 0.7437], ["O", 0.3311, 0.179, 0.6465], ["O", 0.3764, 0.2067, 0.9627], ["O", 0.4357, 0.9437, 0.9616], ["Tm", 0.1677, 0.6049, 0.7878], ["B", 0.3757, 0.1381, 0.8147], ["O", 0.2972, 0.8707, 0.9201], ["B", 0.4111, 0.9166, 0.7683], ["O", 0.5205, 0.025, 0.6456], ["B", 0.9374, 0.1324, 0.9476], ["Tm", 0.0072, 0.7036, 0.6708], ["O", 0.4117, 0.9031, 0.699], ["B", 0.5932, 0.712, 0.8744], ["O", 0.3707, 0.6649, 0.8117], ["B", 0.3364, 0.5249, 0.6535], ["O", 0.5215, 0.8929, 0.7689], ["O", 0.9934, 0.7439, 0.802], ["B", 0.3983, 0.9542, 0.8988], ["O", 0.8657, 0.168, 0.6455], ["O", 0.2042, 0.5345, 0.9201], ["O", 0.9377, 0.3711, 0.7858], ["O", 0.4855, 0.4584, 0.9615], ["O", 0.2087, 0.111, 0.7438], ["O", 0.1518, 0.3959, 0.802], ["O", 0.4896, 0.6798, 0.8538], ["O", 0.2098, 0.3894, 0.6472], ["O", 0.3504, 0.214, 0.7945], ["O", 0.3771, 0.0299, 0.879], ["O", 0.9823, 0.0394, 0.9611], ["O", 0.9871, 0.0321, 0.6443], ["B", 0.4942, 0.3338, 0.96], ["Tm", 0.0283, 0.3694, 0.8962], ["Tm", 0.0219, 0.894, 0.9377], ["O", 0.1447, 0.0228, 0.9082], ["Tm", 0.209, 0.8175, 0.7273], ["O", 0.2004, 0.2412, 0.8533], ["O", 0.6901, 0.8165, 0.8004], ["B", 0.8517, 0.7755, 0.8805], ["O", 0.4584, 0.4844, 0.7953], ["O", 0.9865, 0.2407, 0.8544], ["O", 0.3529, 0.5489, 0.6855], ["Tm", 0.6684, 0.6264, 0.936], ["Tm", 0.57, 0.0761, 0.8547], ["O", 0.1759, 0.8378, 0.6423], ["O", 0.7267, 0.7506, 0.8647], ["O", 0.6139, 0.7757, 0.9592], ["O", 0.403, 0.3387, 0.7332], ["Tm", 0.5949, 0.4032, 0.8056], ["Tm", 0.2703, 0.3294, 0.7677], ["B", 0.029, 0.2471, 0.6999], ["B", 0.4559, 0.7555, 0.8328], ["B", 0.562, 0.4421, 0.8765], ["B", 0.8411, 0.1832, 0.8495], ["Tm", 0.8412, 0.3734, 0.678], ["O", 0.1864, 0.8725, 0.963], ["O", 0.8483, 0.6991, 0.9619], ["O", 0.4201, 0.0207, 0.7507], ["B", 0.7046, 0.8145, 0.731], ["O", 0.7775, 0.1166, 0.8248], ["O", 0.4595, 0.5019, 0.6462], ["O", 0.8356, 0.1453, 0.9617], ["B", 0.614, 0.1509, 0.6588], ["O", 0.6826, 0.8156, 0.6497], ["O", 0.8449, 0.774, 0.9094], ["O", 0.9524, 0.1148, 0.6876], ["O", 0.7469, 0.1859, 0.7594], ["B", 0.9357, 0.6271, 0.8193], ["B", 0.7832, 0.7818, 0.6608], ["B", 0.329, 0.1981, 0.7277], ["O", 0.775, 0.2038, 0.8718], ["O", 0.3581, 0.1598, 0.7018], ["Tm", 0.3144, 0.4616, 0.8362], ["O", 0.6282, 0.3559, 0.9613], ["Tm", 0.517, 0.6817, 0.7735], ["O", 0.8365, 0.8139, 0.6879], ["O", 0.9956, 0.1994, 0.9234], ["O", 0.6636, 0.2801, 0.6456], ["O", 0.3492, 0.6515, 0.6418], ["Tm", 0.4826, 0.7784, 0.6773], ["O", 0.0682, 0.6011, 0.748], ["O", 0.6117, 0.4604, 0.9014], ["O", 0.1618, 0.2902, 0.7083], ["O", 0.977, 0.9826, 0.7917], ["O", 0.7953, 0.5633, 0.8239], ["O", 0.2674, 0.013, 0.8233], ["Tm", 0.867, 0.606, 0.7444], ["Tm", 0.1666, 0.0123, 0.8662], ["Tm", 0.3176, 0.001, 0.6693], ["O", 0.0523, 0.4892, 0.961], ["Tm", 0.8607, 0.8234, 0.8225], ["O", 0.9875, 0.0288, 0.8475], ["B", 0.9317, 0.1026, 0.657], ["O", 0.1312, 0.9019, 0.6945], ["O", 0.4911, 0.8858, 0.8358], ["B", 0.3086, 0.904, 0.9491], ["Tm", 0.1774, 0.5132, 0.7159], ["O", 0.3019, 0.6527, 0.9625], ["O", 0.8093, 0.9494, 0.7386], ["O", 0.0352, 0.5894, 0.8284], ["O", 0.9666, 0.5144, 0.6459], ["B", 0.058, 0.1678, 0.8503], ["B", 0.1798, 0.5538, 0.9475], ["Tm", 0.1459, 0.9589, 0.7821], ["Tm", 0.5955, 0.0282, 0.7275], ["O", 0.5068, 0.4268, 0.8517], ["B", 0.8051, 0.3154, 0.771], ["O", 0.1684, 0.5142, 0.8573], ["O", 0.9747, 0.3315, 0.7041], ["Tm", 0.4636, 0.7787, 0.93], ["O", 0.2944, 0.5469, 0.7553], ["O", 0.558, 0.6903, 0.9026], ["O", 0.1607, 0.6681, 0.6943], ["O", 0.0254, 0.2228, 0.7679], ["O", 0.8296, 0.7068, 0.6442], ["O", 0.0232, 0.8241, 0.7449], ["B", 0.0314, 0.3207, 0.7855], ["O", 0.5911, 0.8138, 0.7174], ["Tm", 0.8114, 0.0289, 0.7834], ["Tm", 0.343, 0.3288, 0.6788], ["Tm", 0.0007, 0.9671, 0.7161], ["O", 0.9616, 0.8004, 0.8641], ["O", 0.5159, 0.9437, 0.8984]]}, "structure_after_r2scan": {"lattice_angstrom": [[9.567, 5.524, 0.0], [-9.567, 5.524, 0.0], [0.0, 0.0, 46.296]], "sites_fractional": [["Ga", 0.9996, 0.5034, 0.6075], ["Ga", 0.1697, 0.8349, 0.6038], ["Ga", 0.001, 0.0045, 0.6054], ["Ga", 0.1718, 0.3399, 0.6071], ["Ga", 0.3333, 0.665, 0.6035], ["Ga", 0.3336, 0.1693, 0.6069], ["Ga", 0.4962, 0.4988, 0.6067], ["Ga", 0.6699, 0.8299, 0.6079], ["Ga", 0.5056, 0.0048, 0.6039], ["Ga", 0.6681, 0.33, 0.6057], ["Ga", 0.8319, 0.6693, 0.6044], ["Ga", 0.8384, 0.167, 0.6042], ["N", 0.1665, 0.6652, 0.5914], ["N", 0.3386, 0.0051, 0.5916], ["N", 0.1683, 0.171, 0.5925], ["N", 0.3348, 0.4999, 0.5902], ["N", 0.5051, 0.8357, 0.5933], ["N", 0.5031, 0.3348, 0.5931], ["N", 0.6626, 0.6645, 0.5922], ["N", 0.8302, 0.9959, 0.5916], ["N", 0.6728, 0.1684, 0.5908], ["N", 0.8311, 0.5008, 0.5924], ["N", 0.0013, 0.8374, 0.5917], ["N", 0.0038, 0.3379, 0.5929], ["Ga", 0.166, 0.6656, 0.5497], ["Ga", 0.3341, 0.0014, 0.5498], ["Ga", 0.1672, 0.1679, 0.5504], ["Ga", 0.3333, 0.4991, 0.5493], ["Ga", 0.5016, 0.8337, 0.5503], ["Ga", 0.5004, 0.3339, 0.5506], ["Ga", 0.6653, 0.6662, 0.5502], ["Ga", 0.8324, 0.9987, 0.5499], ["Ga", 0.6678, 0.1673, 0.5493], ["Ga", 0.8331, 0.4999, 0.5502], ["Ga", 0.0001, 0.8343, 0.5498], ["Ga", 0.0017, 0.3349, 0.5505], ["N", 0.0, 0.5, 0.5361], ["N", 0.1667, 0.8333, 0.5361], ["N", 0.0, 0.0, 0.5361], ["N", 0.1667, 0.3333, 0.5361], ["N", 0.3333, 0.6667, 0.5361], ["N", 0.3333, 0.1667, 0.5361], ["N", 0.5, 0.5, 0.5361], ["N", 0.6667, 0.8333, 0.5361], ["N", 0.5, 0.0, 0.5361], ["N", 0.6667, 0.3333, 0.5361], ["N", 0.8333, 0.6667, 0.5361], ["N", 0.8333, 0.1667, 0.5361], ["Ga", 0.0, 0.5, 0.4939], ["Ga", 0.1667, 0.8333, 0.4939], ["Ga", 0.0, 0.0, 0.4939], ["Ga", 0.1667, 0.3333, 0.4939], ["Ga", 0.3333, 0.6667, 0.4939], ["Ga", 0.3333, 0.1667, 0.4939], ["Ga", 0.5, 0.5, 0.4939], ["Ga", 0.6667, 0.8333, 0.4939], ["Ga", 0.5, 0.0, 0.4939], ["Ga", 0.6667, 0.3333, 0.4939], ["Ga", 0.8333, 0.6667, 0.4939], ["Ga", 0.8333, 0.1667, 0.4939], ["N", 0.1667, 0.6667, 0.48], ["N", 0.3333, 1.0, 0.48], ["N", 0.1667, 0.1667, 0.48], ["N", 0.3333, 0.5, 0.48], ["N", 0.5, 0.8333, 0.48], ["N", 0.5, 0.3333, 0.48], ["N", 0.6667, 0.6667, 0.48], ["N", 0.8333, 1.0, 0.48], ["N", 0.6667, 0.1667, 0.48], ["N", 0.8333, 0.5, 0.48], ["N", 0.0, 0.8333, 0.48], ["N", 1.0, 0.3333, 0.48], ["Ga", 0.1667, 0.6667, 0.4378], ["Ga", 0.3333, 1.0, 0.4378], ["Ga", 0.1667, 0.1667, 0.4378], ["Ga", 0.3333, 0.5, 0.4378], ["Ga", 0.5, 0.8333, 0.4378], ["Ga", 0.5, 0.3333, 0.4378], ["Ga", 0.6667, 0.6667, 0.4378], ["Ga", 0.8333, 1.0, 0.4378], ["Ga", 0.6667, 0.1667, 0.4378], ["Ga", 0.8333, 0.5, 0.4378], ["Ga", 0.0, 0.8333, 0.4378], ["Ga", 1.0, 0.3333, 0.4378], ["N", 0.0, 0.5, 0.4239], ["N", 0.1667, 0.8333, 0.4239], ["N", 0.0, 0.0, 0.4239], ["N", 0.1667, 0.3333, 0.4239], ["N", 0.3333, 0.6667, 0.4239], ["N", 0.3333, 0.1667, 0.4239], ["N", 0.5, 0.5, 0.4239], ["N", 0.6667, 0.8333, 0.4239], ["N", 0.5, 0.0, 0.4239], ["N", 0.6667, 0.3333, 0.4239], ["N", 0.8333, 0.6667, 0.4239], ["N", 0.8333, 0.1667, 0.4239], ["Ga", 0.0, 0.5, 0.3817], ["Ga", 0.1667, 0.8333, 0.3817], ["Ga", 0.0, 0.0, 0.3817], ["Ga", 0.1667, 0.3333, 0.3817], ["Ga", 0.3333, 0.6667, 0.3817], ["Ga", 0.3333, 0.1667, 0.3817], ["Ga", 0.5, 0.5, 0.3817], ["Ga", 0.6667, 0.8333, 0.3817], ["Ga", 0.5, 0.0, 0.3817], ["Ga", 0.6667, 0.3333, 0.3817], ["Ga", 0.8333, 0.6667, 0.3817], ["Ga", 0.8333, 0.1667, 0.3817], ["N", 0.1667, 0.6667, 0.3678], ["N", 0.3333, 1.0, 0.3678], ["N", 0.1667, 0.1667, 0.3678], ["N", 0.3333, 0.5, 0.3678], ["N", 0.5, 0.8333, 0.3678], ["N", 0.5, 0.3333, 0.3678], ["N", 0.6667, 0.6667, 0.3678], ["N", 0.8333, 1.0, 0.3678], ["N", 0.6667, 0.1667, 0.3678], ["N", 0.8333, 0.5, 0.3678], ["N", 0.0, 0.8333, 0.3678], ["N", 1.0, 0.3333, 0.3678], ["H", 0.3333, 1.0, 0.3458], ["H", 0.1667, 0.1667, 0.3458], ["H", 0.3333, 0.5, 0.3458], ["H", 0.5, 0.8333, 0.3458], ["H", 0.6667, 0.6667, 0.3458], ["H", 0.6667, 0.1667, 0.3458], ["H", 0.8333, 0.5, 0.3458], ["H", 0.0, 0.8333, 0.3458], ["H", 1.0, 0.3333, 0.3458], ["Ga", 0.0058, 0.5001, 0.9981], ["Ga", 0.1682, 0.8376, 0.0024], ["Ga", 0.9912, 0.0023, 0.0003], ["Ga", 0.1644, 0.3325, 0.0065], ["Ga", 0.3301, 0.6687, 0.002], ["Ga", 0.3367, 0.1688, 0.001], ["Ga", 0.4988, 0.497, 0.0011], ["Ga", 0.6587, 0.8229, 0.9969], ["Ga", 0.4939, 0.996, 0.9997], ["Ga", 0.666, 0.3355, 0.9993], ["Ga", 0.8361, 0.6678, 0.0002], ["Ga", 0.8281, 0.1592, 0.9996], ["N", 0.1636, 0.6683, 0.0148], ["N", 0.3343, 0.0032, 0.0152], ["N", 0.1655, 0.1655, 0.0137], ["N", 0.3323, 0.5003, 0.014], ["N", 0.4993, 0.8323, 0.0138], ["N", 0.5008, 0.3342, 0.0162], ["N", 0.6651, 0.6629, 0.0139], ["N", 0.8223, 0.9905, 0.0142], ["N", 0.6631, 0.1651, 0.012], ["N", 0.8382, 0.4987, 0.0125], ["N", 0.0018, 0.8399, 0.0139], ["N", 0.996, 0.3297, 0.0142], ["Ga", 0.1655, 0.6666, 0.0565], ["Ga", 0.3342, 0.0007, 0.0566], ["Ga", 0.1667, 0.1649, 0.0566], ["Ga", 0.335, 0.5013, 0.0569], ["Ga", 0.5015, 0.8341, 0.0557], ["Ga", 0.5007, 0.3337, 0.0569], ["Ga", 0.6668, 0.6671, 0.0557], ["Ga", 0.8308, 0.9978, 0.0558], ["Ga", 0.6657, 0.1665, 0.0551], ["Ga", 0.834, 0.4997, 0.0552], ["Ga", 1.0, 0.8342, 0.056], ["Ga", 0.9977, 0.3331, 0.0566], ["N", 0.0, 0.5, 0.0699], ["N", 0.1667, 0.8333, 0.0699], ["N", 0.0, 0.0, 0.0699], ["N", 0.1667, 0.3333, 0.0699], ["N", 0.3333, 0.6667, 0.0699], ["N", 0.3333, 0.1667, 0.0699], ["N", 0.5, 0.5, 0.0699], ["N", 0.6667, 0.8333, 0.0699], ["N", 0.5, 0.0, 0.0699], ["N", 0.6667, 0.3333, 0.0699], ["N", 0.8333, 0.6667, 0.0699], ["N", 0.8333, 0.1667, 0.0699], ["Ga", 0.0, 0.5, 0.1122], ["Ga", 0.1667, 0.8333, 0.1122], ["Ga", 0.0, 0.0, 0.1122], ["Ga", 0.1667, 0.3333, 0.1122], ["Ga", 0.3333, 0.6667, 0.1122], ["Ga", 0.3333, 0.1667, 0.1122], ["Ga", 0.5, 0.5, 0.1122], ["Ga", 0.6667, 0.8333, 0.1122], ["Ga", 0.5, 0.0, 0.1122], ["Ga", 0.6667, 0.3333, 0.1122], ["Ga", 0.8333, 0.6667, 0.1122], ["Ga", 0.8333, 0.1667, 0.1122], ["N", 0.1667, 0.6667, 0.126], ["N", 0.3333, 1.0, 0.126], ["N", 0.1667, 0.1667, 0.126], ["N", 0.3333, 0.5, 0.126], ["N", 0.5, 0.8333, 0.126], ["N", 0.5, 0.3333, 0.126], ["N", 0.6667, 0.6667, 0.126], ["N", 0.8333, 1.0, 0.126], ["N", 0.6667, 0.1667, 0.126], ["N", 0.8333, 0.5, 0.126], ["N", 0.0, 0.8333, 0.126], ["N", 1.0, 0.3333, 0.126], ["Ga", 0.1667, 0.6667, 0.1683], ["Ga", 0.3333, 1.0, 0.1683], ["Ga", 0.1667, 0.1667, 0.1683], ["Ga", 0.3333, 0.5, 0.1683], ["Ga", 0.5, 0.8333, 0.1683], ["Ga", 0.5, 0.3333, 0.1683], ["Ga", 0.6667, 0.6667, 0.1683], ["Ga", 0.8333, 1.0, 0.1683], ["Ga", 0.6667, 0.1667, 0.1683], ["Ga", 0.8333, 0.5, 0.1683], ["Ga", 0.0, 0.8333, 0.1683], ["Ga", 1.0, 0.3333, 0.1683], ["N", 0.0, 0.5, 0.1821], ["N", 0.1667, 0.8333, 0.1821], ["N", 0.0, 0.0, 0.1821], ["N", 0.1667, 0.3333, 0.1821], ["N", 0.3333, 0.6667, 0.1821], ["N", 0.3333, 0.1667, 0.1821], ["N", 0.5, 0.5, 0.1821], ["N", 0.6667, 0.8333, 0.1821], ["N", 0.5, 0.0, 0.1821], ["N", 0.6667, 0.3333, 0.1821], ["N", 0.8333, 0.6667, 0.1821], ["N", 0.8333, 0.1667, 0.1821], ["Ga", 0.0, 0.5, 0.2244], ["Ga", 0.1667, 0.8333, 0.2244], ["Ga", 0.0, 0.0, 0.2244], ["Ga", 0.1667, 0.3333, 0.2244], ["Ga", 0.3333, 0.6667, 0.2244], ["Ga", 0.3333, 0.1667, 0.2244], ["Ga", 0.5, 0.5, 0.2244], ["Ga", 0.6667, 0.8333, 0.2244], ["Ga", 0.5, 0.0, 0.2244], ["Ga", 0.6667, 0.3333, 0.2244], ["Ga", 0.8333, 0.6667, 0.2244], ["Ga", 0.8333, 0.1667, 0.2244], ["N", 0.1667, 0.6667, 0.2382], ["N", 0.3333, 1.0, 0.2382], ["N", 0.1667, 0.1667, 0.2382], ["N", 0.3333, 0.5, 0.2382], ["N", 0.5, 0.8333, 0.2382], ["N", 0.5, 0.3333, 0.2382], ["N", 0.6667, 0.6667, 0.2382], ["N", 0.8333, 1.0, 0.2382], ["N", 0.6667, 0.1667, 0.2382], ["N", 0.8333, 0.5, 0.2382], ["N", 0.0, 0.8333, 0.2382], ["N", 1.0, 0.3333, 0.2382], ["H", 0.3333, 1.0, 0.2603], ["H", 0.1667, 0.1667, 0.2603], ["H", 0.3333, 0.5, 0.2603], ["H", 0.5, 0.8333, 0.2603], ["H", 0.6667, 0.6667, 0.2603], ["H", 0.6667, 0.1667, 0.2603], ["H", 0.8333, 0.5, 0.2603], ["H", 0.0, 0.8333, 0.2603], ["H", 1.0, 0.3333, 0.2603], ["O", 0.7595, 0.3965, 0.7712], ["O", 0.2878, 0.8232, 0.7769], ["O", 0.8647, 0.5377, 0.7026], ["O", 0.9802, 0.5085, 0.8766], ["B", 0.0688, 0.5383, 0.8547], ["O", 0.6607, 0.1566, 0.6864], ["O", 0.5259, 0.1853, 0.8247], ["O", 0.71, 0.6862, 0.7437], ["O", 0.3353, 0.1717, 0.6462], ["O", 0.379, 0.204, 0.9626], ["O", 0.4431, 0.9446, 0.9612], ["Tm", 0.1802, 0.6012, 0.7876], ["B", 0.3894, 0.1294, 0.8144], ["O", 0.3054, 0.8674, 0.9197], ["B", 0.4236, 0.9118, 0.7677], ["O", 0.5291, 0.0273, 0.6446], ["B", 0.9464, 0.1327, 0.9476], ["Tm", 0.0118, 0.7048, 0.6716], ["O", 0.4268, 0.8951, 0.6985], ["B", 0.6041, 0.7039, 0.8738], ["O", 0.383, 0.6584, 0.811], ["B", 0.3344, 0.5145, 0.6534], ["O", 0.5315, 0.8837, 0.7677], ["O", 0.9967, 0.7321, 0.7995], ["B", 0.4087, 0.9501, 0.8985], ["O", 0.8549, 0.1623, 0.6441], ["O", 0.212, 0.5378, 0.9201], ["O", 0.9506, 0.3658, 0.7851], ["O", 0.487, 0.456, 0.9612], ["O", 0.2258, 0.1078, 0.7439], ["O", 0.1634, 0.3888, 0.8016], ["O", 0.5011, 0.6704, 0.853], ["O", 0.2089, 0.3823, 0.6463], ["O", 0.3682, 0.2065, 0.7938], ["O", 0.3902, 0.0276, 0.8788], ["O", 0.9874, 0.0361, 0.9607], ["O", 0.9822, 0.0324, 0.6441], ["B", 0.496, 0.3314, 0.9598], ["Tm", 0.0337, 0.366, 0.8948], ["Tm", 0.0278, 0.8888, 0.9367], ["O", 0.154, 0.0197, 0.9078], ["Tm", 0.2222, 0.8171, 0.7272], ["O", 0.2136, 0.2313, 0.8519], ["O", 0.7021, 0.8113, 0.7994], ["B", 0.8619, 0.7639, 0.8796], ["O", 0.4684, 0.476, 0.7949], ["O", 0.0028, 0.2363, 0.8536], ["O", 0.3468, 0.5316, 0.6857], ["Tm", 0.6738, 0.6196, 0.9355], ["Tm", 0.5867, 0.0693, 0.8548], ["O", 0.1807, 0.8369, 0.6421], ["O", 0.7373, 0.7412, 0.8641], ["O", 0.6135, 0.7675, 0.9588], ["O", 0.3981, 0.3382, 0.7296], ["Tm", 0.6043, 0.393, 0.8058], ["Tm", 0.2829, 0.3223, 0.7681], ["B", 0.0161, 0.2211, 0.6975], ["B", 0.4681, 0.7477, 0.8322], ["B", 0.5627, 0.4278, 0.8768], ["B", 0.8577, 0.1797, 0.8495], ["Tm", 0.8469, 0.371, 0.6781], ["O", 0.1923, 0.8686, 0.9624], ["O", 0.8529, 0.6976, 0.9621], ["O", 0.4353, 0.0163, 0.7499], ["B", 0.7206, 0.8047, 0.7313], ["O", 0.7894, 0.1113, 0.8254], ["O", 0.4593, 0.4938, 0.6461], ["O", 0.8433, 0.1455, 0.9615], ["B", 0.6219, 0.1522, 0.6582], ["O", 0.6894, 0.8115, 0.6499], ["O", 0.8536, 0.7592, 0.9086], ["O", 0.9117, 0.0915, 0.6871], ["O", 0.759, 0.1799, 0.7591], ["B", 0.9442, 0.6199, 0.8183], ["B", 0.7917, 0.778, 0.6607], ["B", 0.3397, 0.1953, 0.7265], ["O", 0.7954, 0.204, 0.8723], ["O", 0.3766, 0.1569, 0.7017], ["Tm", 0.3242, 0.4545, 0.8357], ["O", 0.6309, 0.3551, 0.961], ["Tm", 0.5272, 0.6752, 0.7725], ["O", 0.8524, 0.8106, 0.687], ["O", 0.0081, 0.2022, 0.9239], ["O", 0.6704, 0.2826, 0.6452], ["O", 0.3538, 0.6455, 0.6421], ["Tm", 0.4886, 0.7608, 0.6785], ["O", 0.0815, 0.5998, 0.7478], ["O", 0.6087, 0.4479, 0.9021], ["O", 0.1405, 0.23, 0.703], ["O", 0.9905, 0.981, 0.7925], ["O", 0.8047, 0.5554, 0.8237], ["O", 0.2787, 0.0058, 0.823], ["Tm", 0.8789, 0.6087, 0.7455], ["Tm", 0.1774, 0.002, 0.8657], ["Tm", 0.3312, 0.9974, 0.6692], ["O", 0.0546, 0.4907, 0.9605], ["Tm", 0.8706, 0.8171, 0.822], ["O", 0.9963, 0.0198, 0.8484], ["B", 0.9134, 0.0911, 0.6565], ["O", 0.1447, 0.9032, 0.6942], ["O", 0.5044, 0.8782, 0.8357], ["B", 0.3159, 0.9014, 0.9487], ["Tm", 0.1762, 0.509, 0.7165], ["O", 0.3038, 0.6531, 0.9629], ["O", 0.8234, 0.9397, 0.7388], ["O", 0.0474, 0.5877, 0.8276], ["O", 0.97, 0.5143, 0.6458], ["B", 0.0706, 0.1593, 0.8502], ["B", 0.1834, 0.5555, 0.9475], ["Tm", 0.1577, 0.9556, 0.7815], ["Tm", 0.6086, 0.0213, 0.7266], ["O", 0.5141, 0.4158, 0.8515], ["B", 0.8167, 0.3096, 0.7708], ["O", 0.1788, 0.5111, 0.8567], ["O", 0.9876, 0.3254, 0.7021], ["Tm", 0.4605, 0.764, 0.9285], ["O", 0.3023, 0.5396, 0.7549], ["O", 0.5679, 0.6846, 0.9019], ["O", 0.1705, 0.6669, 0.6941], ["O", 0.0391, 0.2196, 0.7665], ["O", 0.8337, 0.7007, 0.6436], ["O", 0.0362, 0.8259, 0.7438], ["B", 0.0445, 0.316, 0.7847], ["O", 0.6047, 0.8, 0.7178], ["Tm", 0.8239, 0.0245, 0.7828], ["Tm", 0.3442, 0.3192, 0.6788], ["Tm", 0.0189, 0.9766, 0.7147], ["O", 0.9726, 0.7901, 0.8633], ["O", 0.5236, 0.9349, 0.898]]}, "definitions": "The barrier for holes is the channel's valence edge less the insulator's, and that for electrons is the insulator's conduction edge less the channel's. By our own rule, the glass's valence edge passes over one filled level for every 20 anions, which in oxides usually puts it 0.2 to 0.7 eV under the highest, and with nitrogen can put it further. Its conduction edge passes over up to as many empty levels that are spread over fewer than ten atoms.", "run_times": ["r²SCAN and HSE06 on the channel's crystal in our DFT code (4 atoms): 11 s on 16 vCPUs (Intel Xeon).", "melt, quench and vibrations of the glass with PET-MAD, 6 runs (110 atoms): 1,447 to 2,064 s each on 4 vCPUs (AMD EPYC, Intel Xeon).", "r²SCAN relaxation of the glass in our DFT code, 6 runs (110 atoms): 179 to 534 s each on 16 vCPUs (AMD EPYC).", "levels of the glass in our DFT code, once with HSE06 and twice with dielectric-dependent PBE0, 6 runs (110 atoms): 210 to 608 s each on 16 vCPUs (AMD EPYC, Intel Xeon).", "melt and quench of the insulator on the channel with PET-MAD, 10 runs (297 atoms): 772 to 1,518 s each on 16 vCPUs (AMD EPYC, Intel Xeon).", "r²SCAN relaxation of the stack in our DFT code, 10 runs (387 atoms): 386 to 984 s each on 16 vCPUs (AMD EPYC, Intel Xeon)."]}